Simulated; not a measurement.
{"film": "amorphous In–Ga–Zn oxide (In:Ga:Zn = 2:3:1)", "defect": "one added H", "method": "Plane-wave PAW DFT in VASP 6.6.1, with the potentials In_d, Ga_d_GW, Zn, O and H, at 450 eV, in a periodic amorphous cell of about 72 metal atoms, made self-consistent at the one k-point (¼, ¼, ¼). Each run begins with a rough one in PBEsol, which in a charged cell gives a BRMIX warning, as it starts from neutral atoms. Every run is a single point at a structure that r²SCAN relaxed in our DFT code, in a cell that a learned potential had quenched. A defect's structure is a minimum from a search about one site. It needn't be the lowest there, nor its charge the stable one. The cell has one defect for about 100 O, and a uniform background cancels any charge. Its O are matched to the perfect film's by the least movement, which also names any vacant site, and a distance from the defect is from the nearest of that site and its H. r²SCAN and LAK are meta-GGAs, and HSE06 is a screened hybrid. A shift is a core electron's binding energy, as XPS sees it, less its element's mean in the perfect cell. An initial-state shift has no hole, and is that of the depth of r²SCAN's 1s level, for the metals too. A shift with the hole comes from the cost in total energy of taking an electron from one atom's O 1s, In 3d, Ga 2p or Zn 2p shell and out of the cell, while the valence electrons relax, without spin, and the atoms and the other core electrons are held. That cost less the 1s level's depth is set against its mean over eight O, or two atoms of that metal, drawn at random from the perfect cell, and the difference is added to the initial-state shift. A defect's cell is aligned with the perfect one on the levels of the half of the atoms that lie furthest from the defect. The atoms described are any hydroxyl's O, the nearest metal to any H on metal and, where electrons are trapped, the nearby metal or pair of metals whose spheres gain most s electrons in r²SCAN. Beside an H, those must also match the metals that hold the electrons in our DFT code. If that leaves no O or no metal, the most changed one is added, which is that within 4 Å whose 1s level the defect moves most, up or down. In, Ga and Zn count as bonded to O within 2.65, 2.35 and 2.5 Å, and to H within 2.45, 2.2 and 2.25, and H to O within 1.3.", "film's_making": "The film is modelled by 8 cubic, periodic and stoichiometric cells of 174 atoms, with no surface and no hydrogen of their own. A learned potential cooled each from a melt, at 10 K/ps from 1,900 to 700 K, at no pressure. r²SCAN relaxed the cells to zero pressure, though a cube keeps a shear stress of about 1 GPa, and aged them: it put a vacancy (neutral, and +2) or a proton at each O, or a hydride beside each metal atom, relaxed, undid that and relaxed again, and kept any form that was over 0.04 eV lower with no O–O or metal–metal bond. A wider search can still find lower ones. A sputtered or ALD film isn't made so, and its structure may differ.", "known_errors": "An initial-state shift can have the wrong sign beside a defect: in our first 450 or so defects, r²SCAN's hole added 0.4 to 1.0 eV at a hydroxyl, and took 0.3 to 1.0 eV from a metal with trapped electrons, 0.2 ± 0.1 from a hydride's metal and 0.1 ± 0.2 from an O beside a vacancy. Beside a charged defect that was alone, with no free carriers, the shifts would be roughly 0.2 eV higher for each positive charge and lower for each negative one, which can be 100% of them, and that isn't added. The few drawn atoms leave the zero of the shifts with a hole unsure by about 0.04 eV, or 8% of a shift of 0.5 eV. In five defects' cells, a cutoff of 600 eV or four k-points moved r²SCAN's shifts by at most 0.01 eV, or 2% of their mean size. Between gases, such shifts were within about 5% of those of PySCF with all electrons, though each metal had only two or three gases. No larger cell was tried, and no second code has repeated a film.", "lab_check": "Against hydroxyls' measured O 1s shifts in eight crystalline hydroxides and oxyhydroxides, r²SCAN's were 14% (0.16 eV) off on average, mostly too small, which passes our bar of 25%. LAK's and HSE06's were 12% off. In amorphous InGaZnO₄, ZnGa₂O₄ and ZnAl₂O₄, seven separations of O 1s from a metal's line, less the same in that metal's own oxide, were 92% (0.23 eV) off in r²SCAN, which misses that bar, though the sources themselves scatter by 0.1 to 0.3 eV. The shifts of metal–metal bonds in GaSe and InSe had the right sign and were 33% too small, but are too few for a test. No shift at a vacancy or a hydride was checked.", "series": "XPS shifts: added H atoms in amorphous In–Ga–Zn oxide (In:Ga:Zn = 2:3:1)", "cell": {"name": "cell 7, site 98", "atoms_with_no_defect": "In24 Ga36 Zn12 O102", "side_Å": 12.98, "film's_density_g/cm³": 5.81}, "charge": "−1", "hydrogen_is": "a hydroxyl", "atoms_within_4_Å_of_the_defect_or_described_below,_by_their_numbers_in_this_cell,_xyz_in_Å": "H 174: 0.00 0.00 0.00; O 87: 0.78 -0.60 0.20; O 112: -1.22 0.90 -0.26; Zn 62: -0.88 0.33 -2.14; Zn 61: -0.15 -1.65 1.80; In 11: 2.08 0.82 1.28; Ga 50: 1.90 -1.02 -1.44; Ga 33: -2.41 0.46 1.07; O 155: 0.21 -1.38 -2.39; O 107: 0.79 2.47 1.06; O 99: -2.11 -1.31 1.33; O 133: 0.92 -0.24 2.85; In 21: -0.60 2.93 -0.44; O 98: 1.78 0.64 -2.38; O 91: 3.30 0.12 -0.35; O 90: 1.58 -2.95 -0.80; O 77: -0.66 2.35 -2.50; In 2: -0.56 -3.26 -1.39; Ga 46: -2.54 -2.56 -0.02; O 132: -2.07 1.33 2.69; O 96: -2.80 0.20 -2.51; O 159: 1.56 -2.82 2.01; Ga 48: 3.16 1.63 -1.64", "about_this_form": ["Its H is bonded as at charge +1, and metals nearby trap the two further electrons. Except in Ga-rich films with no In, such forms nearly always lie over their site's form at +1 in HSE06, even with the Fermi level at the conduction edge.", "The film doesn't go back once this defect is undone, so its changes include a lasting rearrangement."], "atoms": [{"line": "O 1s of atom 87", "is": "a hydroxyl's O", "neighbours_(and_how_many_O_each_metal_has)": "Ga at 2.03 Å (6 O), Zn at 2.12 Å (5 O), In at 2.20 Å (6 O); H at 1.008 Å", "from_the_defect_Å": 1.01, "in_the_perfect_film": "Ga at 1.83 Å (4 O), Ga at 1.99 Å (5 O), In at 2.18 Å (6 O)", "moved_from_there_Å": 0.98, "initial-state_shift_in_r²SCAN_eV": 0.21, "of_which_the_change_from_the_perfect_film_eV": 0.78, "shift_with_the_hole_eV": {"r²SCAN": 0.67, "LAK": 0.76, "HSE06": 0.65}}, {"line": "In 3d of atom 2", "is": "a metal with a share of the trapped electrons", "neighbours": "O at 2.12, 2.25, 2.26 and 2.37 Å; nearest metal Ga at 2.51 Å", "from_the_defect_Å": 3.59, "in_the_perfect_film": "O at 2.08, 2.09, 2.10, 2.11 and 2.16 Å; nearest metal Ga at 3.07 Å", "moved_from_there_Å": 0.97, "s_electrons_gained_in_r²SCAN": 0.17, "initial-state_shift_in_r²SCAN_eV": 0.09, "of_which_the_change_from_the_perfect_film_eV": 0.39, "shift_with_the_hole_eV": {"r²SCAN": -0.34, "LAK": -0.36, "HSE06": -0.39}}, {"line": "Ga 2p of atom 46", "is": "a metal with a share of the trapped electrons", "neighbours": "O at 1.84, 1.88 and 1.88 Å; nearest metal In at 2.51 Å", "from_the_defect_Å": 3.6, "in_the_perfect_film": "O at 1.82, 1.85, 1.88 and 1.89 Å; nearest metal Ga at 2.79 Å", "moved_from_there_Å": 0.38, "s_electrons_gained_in_r²SCAN": 0.07, "initial-state_shift_in_r²SCAN_eV": -0.28, "of_which_the_change_from_the_perfect_film_eV": 0.16, "shift_with_the_hole_eV": {"r²SCAN": -0.73, "LAK": -0.81, "HSE06": -0.75}}], "other_atoms_within_4_Å": {"columns": "the atom (and its neighbours), its distance from the defect in Å, its initial-state shift in r²SCAN, and the change in that from the perfect film, in eV", "rows": ["O 112 (InGaZn) 1.54 -0.25 0.00", "Zn 62 (5 O, was 4 O) 2.34 0.22 0.06", "Zn 61 (5 O) 2.44 0.18 0.17", "In 11 (6 O) 2.57 -0.06 0.02", "Ga 50 (6 O, was 4 O) 2.60 0.07 0.06", "Ga 33 (4 O) 2.68 0.08 0.36", "O 155 (InGa2Zn, was InGaZn2) 2.77 0.00 -0.19", "O 107 (In3) 2.80 -0.52 -0.11", "O 99 (Ga2Zn) 2.81 -0.06 0.50", "O 133 (In2GaZn) 3.00 0.17 -0.16", "In 21 (5 O, was 6 O) 3.02 -0.29 -0.03", "O 98 (InGa2, was InGa2Zn) 3.04 -0.53 -1.09", "O 91 (In2Ga2, was InGa2) 3.32 -0.16 -0.42", "O 90 (InGa3, was InGa2) 3.44 0.06 0.31", "O 77 (In2Zn2, was In2Zn) 3.50 -0.15 -0.02", "O 132 (Ga3) 3.64 0.66 0.20", "O 96 (Ga2Zn) 3.76 0.18 0.09", "O 159 (InGa2Zn) 3.80 0.37 0.04", "Ga 48 (5 O, was 4 O) 3.92 -0.41 -0.41"]}, "initial-state_shifts_in_r²SCAN_of_the_cell's_101_O_other_than_a_hydroxyl's": {"mean_change_from_the_perfect_film_of_the_12_within_4_Å_eV": -0.07, "greatest_eV": {"here": 0.79, "at_the_same_sites_in_the_perfect_film": 0.7}, "number_over_+0.8_eV": {"here": 0, "at_the_same_sites_in_the_perfect_film": 0}}, "rough_addition_to_the_shifts_beside_the_defect_if_it_were_alone,_with_no_background_or_free_carriers,_as_a_point_charge_in_the_film's_calculated_static_permittivity_eV": -0.2, "mean_seconds_for_one_hole_on_16_vCPUs,_with_the_last_two_starting_from_r²SCAN's_orbitals": {"the start in PBEsol": 280, "r²SCAN": 481, "LAK": 585, "HSE06": 3355}, "run_times": ["r²SCAN ground state, with core levels and field gradients, in VASP, 2 runs (174 to 175 atoms): 723 to 748 s each on 16 vCPUs (AMD EPYC).", "single points with a core hole in r²SCAN, then LAK, then HSE06, in VASP, 3 runs (175 atoms): 4,029 to 5,643 s each on 16 vCPUs (AMD EPYC).", "LAK ground state, with core levels and field gradients, in VASP (175 atoms): 844 s on 16 vCPUs (AMD EPYC).", "HSE06 ground state, with core levels and field gradients, in VASP (175 atoms): 2,764 s on 16 vCPUs (Intel Xeon)."]}